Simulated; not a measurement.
{"formula": "Hf4Zr3", "space_group": "P6_3/m", "property": "orbital make-up of the electronic states", "method": {"name": "r²SCAN, with Löwdin's projections of the states", "program": "our DFT code", "known_error": "In our tests on 61 crystals, our DFT code and VASP agreed within 0.05 eV on a centre and 1 point on a share nine times in ten, but another choice of orbitals often changes a share by 10 to 60% of itself, and typically moves a centre by 0.1 eV, or by 0.3 for an early metal's d and 0.7 for a metal's p."}, "notes": ["Our DFT code projects the states on free atoms' orbitals, made orthogonal by Löwdin's method, and our own script averages over energy, so counts and shares are approximate.", "A shell's centre is the mean energy of the middle 80% of its filled states, over all its element's atoms, and its marks are the means around their 10% and 90% points. Its count includes its share of the bonds, so a formally empty shell has one too.", "Energies are from the Fermi level, and states are counted down to −17 eV. A shell may have gaps between its marks, so its centre is a mean and needn't be a level. Weight in a distant band can pull a mark far out, and the centre too.", "Densities of states are of both spins, and are converged to about 5%, except beside narrow peaks and in dips. Those at the Fermi level are averaged over about 0.1 eV, so beside a steep edge they take in its tail.", "The rest of the states lies in shells that aren't named, such as most elements' outer s, or in no orbital, as between the atoms. Most metals' empty p shells aren't projected on, so their neighbours' counts and shares take in part of that weight.", "These states are calculated without spin–orbit coupling, which would split Hf 5d."], "values": {"filled_shells": {"Hf 5d": {"electrons_per_atom": 3.0, "centre_eV": -1.72, "lower_mark_eV": -3.3, "upper_mark_eV": -0.5}, "Zr 4d": {"electrons_per_atom": 3.1, "centre_eV": -1.63, "lower_mark_eV": -3.1, "upper_mark_eV": -0.5}}, "states_at_the_fermi_level_per_eV_per_atom": 0.71, "mean_states_per_eV_per_atom_in_ranges_from_the_fermi_level": {"−1.5 to 0 eV": 1.08, "−0.3 to 0 eV": 0.6, "0 to 0.3 eV": 1.07, "0 to 1.5 eV": 1.47}, "shares_at_the_fermi_level_percent": {"Hf 5d": 47, "Zr 4d": 41, "the rest": 11}, "states_at_the_fermi_level_per_eV_per_atom_of_its_element": {"Hf 5d": 0.59, "Zr 4d": 0.68}}, "structure": {"cell": {"a": 8.521, "c": 5.089}, "sites": [["Hf", "2c", "1/3", "2/3", 0.25], ["Hf", "6h", 0.4808, 0.097, 0.25], ["Zr", "6h", 0.0496, 0.808, 0.25]], "relaxed_in": "r²SCAN", "starting_structure": "a calculated one from the Alexandria database"}, "ground_state": {"method": "r²SCAN", "program": "our DFT code", "energy_above_hull_meV_per_atom": 27, "magnetic_order": "none"}, "notes_on_the_results": {"notes": ["Within 1.5 eV of the Fermi level the density of states, per eV and atom and averaged over about 0.1 eV, is highest (1.67) at −0.90 eV. It stays above half of that from −1.78 to −0.58 eV, which reaches beyond those 1.5 eV. Within 1.5 eV of the Fermi level it is lowest (0.57) at −0.45 eV."]}, "run_times": {"this_property": ["Our DFT code, r²SCAN single point with density of states (14 atoms, 175 k-points, 1,053-point k-mesh for the density of states): 35 s on 16 vCPUs (AMD EPYC)."]}}